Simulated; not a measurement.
{"formula": "Cs2Ba3(P2O7)2", "space_group": "P2_12_12_1", "property": "relaxed structure and ground state", "method": {"name": "r²SCAN+D3", "program": "dft", "in_general": "The crystal is relaxed with density functional theory in a plane-wave PAW code, using r²SCAN+D3, with spin. That is r²SCAN, a meta-GGA functional, with the D3(BJ) correction for dispersion forces. DFT starts from a learned potential's guess (PET-MAD or PET-OMat) where that lies near the starting structure, and from the starting structure too where the guess goes far. A few collinear magnetic orders are tried wherever a moment survives, and the relaxation keeps the starting symmetry unless such an order lowers it. All this is at 0 K, for perfectly ordered crystals, without zero-point energy, spin–orbit coupling or a Hubbard U. D3 adds an attraction between pairs of atoms, whose strength goes by their elements and their numbers of neighbours. It is used with Becke–Johnson damping and without its three-body term. D4 has one, but its pair terms differ too, since they depend on charges and have other fitted numbers. In the binding between layers, chains or molecules, that difference outweighed the triples in about half of 38 crystals that we compared. For some elements the pairs' strength can change abruptly with the number of neighbours, which put steps of up to 75 meV per atom in the energies of their measured crystals as we scaled the cells. Such steps turned up with Cr, Mn, Fe, Co, Ni, Ge, Mo, Tc, Ru, Pd, In, Sn, W, Re, Tl and Pb, though seldom with some of them."}, "structure": {"cell": {"a": 8.99, "b": 9.553, "c": 18.721}, "sites": [["Cs", "4a", 0.0821, 0.1934, 0.1276], ["Cs", "4a", 0.2293, 0.6655, 0.829], ["Ba", "4a", 0.0629, 0.0291, 0.5089], ["Ba", "4a", 0.0842, 0.1429, 0.8855], ["Ba", "4a", 0.2498, 0.6656, 0.1634], ["P", "4a", 0.0217, 0.8735, 0.0111], ["P", "4a", 0.1052, 0.9556, 0.7135], ["P", "4a", 0.1193, 0.956, 0.2951], ["P", "4a", 0.2142, 0.5922, 0.4931], ["O", "4a", 0.0056, 0.4814, 0.7262], ["O", "4a", 0.0283, 0.3102, 0.5595], ["O", "4a", 0.0362, 0.4871, 0.2312], ["O", "4a", 0.047, 0.763, 0.0678], ["O", "4a", 0.0895, 0.8128, 0.6797], ["O", "4a", 0.1137, 0.0744, 0.6596], ["O", "4a", 0.1146, 0.7185, 0.504], ["O", "4a", 0.1163, 0.4659, 0.4577], ["O", "4a", 0.1451, 0.9954, 0.3731], ["O", "4a", 0.1474, 0.9784, 0.0028], ["O", "4a", 0.1678, 0.388, 0.9357], ["O", "4a", 0.1772, 0.8085, 0.281], ["O", "4a", 0.2206, 0.4636, 0.0623], ["O", "4a", 0.2294, 0.0593, 0.2502]], "relaxed_in": "r²SCAN+D3", "starting_structure": "a measured one from the Crystallography Open Database", "before_relaxation": {"space_group": "P2_12_12_1", "cell": {"a": 9.017, "b": 9.606, "c": 18.689}, "sites": [["Cs", "4a", 0.0827, 0.1917, 0.1283], ["Cs", "4a", 0.2325, 0.6683, 0.8304], ["Ba", "4a", 0.0671, 0.0263, 0.5092], ["Ba", "4a", 0.0837, 0.147, 0.8845], ["Ba", "4a", 0.2485, 0.6662, 0.163], ["P", "4a", 0.0193, 0.8733, 0.0101], ["P", "4a", 0.1033, 0.9589, 0.7141], ["P", "4a", 0.1192, 0.9559, 0.2944], ["P", "4a", 0.2122, 0.5924, 0.4945], ["O", "4a", 0.0076, 0.4829, 0.7265], ["O", "4a", 0.0327, 0.3072, 0.5587], ["O", "4a", 0.0329, 0.4915, 0.2318], ["O", "4a", 0.0467, 0.7639, 0.0676], ["O", "4a", 0.0872, 0.817, 0.68], ["O", "4a", 0.1141, 0.0754, 0.6603], ["O", "4a", 0.1149, 0.7193, 0.5041], ["O", "4a", 0.1158, 0.4661, 0.4591], ["O", "4a", 0.1437, 0.9924, 0.3729], ["O", "4a", 0.1456, 0.9754, 0.0007], ["O", "4a", 0.1679, 0.3882, 0.9384], ["O", "4a", 0.1747, 0.8087, 0.2803], ["O", "4a", 0.225, 0.4612, 0.0643], ["O", "4a", 0.2344, 0.0559, 0.2519]]}}, "values": {"volume_Å3_per_atom": 17.47, "density_g_per_cm3": 4.24, "formation_energy_eV_per_atom": -2.879, "band_gap_eV": 5.62, "least_direct_gap_eV": 5.62, "magnetic_order": "none"}, "measured": ["The calculation began from the structure of COD 7037898 (Li et al., Dalton Transactions, 2016, doi:10.1039/c5dt05026j)."], "notes_on_the_results": {"notes": ["Relaxed Cs₂Ba₃(P₂O₇)₂: space group P2_12_12_1, 92 atoms in the primitive cell, 17.47 Å³ per atom, 4.24 g/cm³", "Neighbours: Cs1 has 11 O at 2.94 to 3.67 Å and 6 P at 3.42 to 3.88 Å [2 more O at 3.79 to 3.98 Å]. Cs2 has 10 O at 3.04 to 3.53 Å [1 more O at 3.83 Å]. Ba1 has 8 O at 2.61 to 3.00 Å. Ba2 has 7 O at 2.56 to 2.94 Å [2 more O at 3.49 to 3.56 Å]. Ba3 has 7 O at 2.67 to 2.86 Å [distorted BaO₇ pentagonal bipyramid]. P1, P2 and P4 have 4 O at 1.51 to 1.64 Å. P3 has 4 O (1 at 1.51, 2 at 1.53 and 1 at 1.63 Å) and 1 Cs at 3.42 Å. O1, O2, O4, O6, O10 and O11 have 1 P at 1.52 to 1.53 Å, 2 Ba at 2.61 to 2.89 Å and 1 Cs at 3.17 to 3.52 Å. O3 has 1 P at 1.51 Å, 1 Ba at 2.86 Å and 3 Cs (1 at 3.15, 1 at 3.44 and 1 at 3.47 Å). O5 has 1 P at 1.51 Å, 1 Ba at 2.56 Å and 2 Cs at 3.11 and 3.37 Å. O7 has 1 P at 1.52 Å, 2 Ba at 2.83 and 3.00 Å and 2 Cs at 3.04 and 3.67 Å. O8 and O14 have 2 P at 1.63 to 1.64 Å (132 to 135° apart) and 2 Cs at 2.94 to 3.23 Å. O9 has 1 P at 1.53 Å, 2 Ba at 2.67 and 2.78 Å and 2 Cs at 3.53 Å. O12 and O13 have 1 P at 1.52 to 1.53 Å, 2 Ba at 2.67 to 2.94 Å and 1 Cs at 3.09 to 3.12 Å. The shortest Ba–P distance is 3.30 Å.", "Formation energy: −2.879 eV per atom, from bcc Cs (space group Im-3m), bcc Ba (space group Im-3m), black P (space group Cmce; measured enthalpies usually start from red P or else from white P, which lies higher) and O₂ molecules.", "Magnetism: no moments survive from a start with parallel spins.", "Band gap (r²SCAN+D3): 5.62 eV, direct, at Γ."]}, "run_times": {"this_calculation": ["The learned potential PET-MAD, first guess at the structure, which DFT may not use (92 atoms): 31 s on 4 vCPUs (AMD EPYC).", "r²SCAN+D3 single point, 2 runs (92 atoms): 58 s (8 k-points, spin-polarised) and 2.7 min (24 k-points) on 16 vCPUs (Intel Xeon).", "r²SCAN+D3 relaxation (92 atoms, 8 k-points, 7 steps): 55 s on 16 vCPUs (Intel Xeon).", "r²SCAN+D3 single point with band energies, 2 runs (92 atoms, 8 k-points): 43 s (bands at 4 k-points) and 2.6 min (bands at 28 k-points) on 16 vCPUs (Intel Xeon).", "s-dftd3, D3 dispersion energies at several volumes (92 atoms): 1 s on 4 vCPUs (AMD EPYC).", "Together these used 2.1 vCPU-hours."]}}